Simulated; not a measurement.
{"formula": "Y4InSnC2", "space_group": "P-6m2", "property": "relaxed structure and formation energy", "method": {"name": "r²SCAN", "program": "dft", "known_error": "On alloys and other crystals with few anions or none in our tests, it missed measured formation enthalpies by 0.05 eV per atom and volumes by 1.5% on average. Its competing phases and elements may have used any of our builds. Put on one zero, their energies agreed within 0.13 meV per atom in nine of ten, but about one magnetic run in fifty ended in another state."}, "notes": ["A learned potential took the relaxation's first steps, and DFT finished it. No distortion of lower symmetry was looked for, except any that an order of spins or orbitals brings, so the crystal may be unstable against one.", "The values with spin–orbit coupling rest on a further run, with no atom moved. All the others leave it out.", "The hull is built from a list of measured and predicted phases of these elements, in the same method. Most of those were relaxed by a learned potential and then loosely by DFT, which in a few left the potential's cell as it was.", "In our tests the cohesive energies of 22 transition metals missed by 0.4 eV per atom on average, and a compound carries its elements' errors in proportion.", "The states at the Fermi level are averaged over about 0.1 eV.", "A label such as Y1 counts that element's sites, in the structure's order.", "Our list of phases has no other structure of this formula, so none was compared.", "r²SCAN puts grey tin, the reference for Sn, about 0.1 eV per atom too far below white tin, the metal (against the real difference in Mehl et al., arXiv:2010.07168). So a metal's formation energy can be about 0.1 eV too high for each Sn atom, as our fit to measured intermetallics also finds, with a wide scatter. That changes its energy above the hull only where elemental Sn is a competing phase."], "values": {"formation_energy_eV_per_atom": -0.602, "energy_above_hull_meV_per_atom": 86, "cohesive_energy_eV_per_atom": 5.27, "band_gap_eV": 0.0, "states_at_fermi_level_per_eV_per_atom": 0.3, "unenhanced_sommerfeld_coefficient_mJ_per_K2_per_mol_of_atoms": 0.7, "density_g_per_cm3": 5.59, "volume_Å3_per_atom": 22.76, "magnetic_order": "none", "formation_energy_with_spin_orbit_eV_per_atom": -0.604, "band_gap_with_spin_orbit_eV": 0.0, "states_at_fermi_level_with_spin_orbit_per_eV_per_atom": 0.29, "dimensions_of_bonding": 3, "is_polar": false, "nearest_neighbours_Å": {"Y–C": 2.48, "Y–Sn": 3.35, "Y–In": 3.41}, "neighbours": {"Y1": "3 C at 2.48 Å, 3 Sn at 3.35 Å and 9 Y (3 at 3.41 and 6 at 3.62 Å)", "Y2": "3 C at 2.50 Å, 3 In at 3.41 Å and 9 Y (3 at 3.41 and 6 at 3.62 Å)", "In": "6 Y at 3.41 Å and 6 In at 3.62 Å [anticuboctahedron]", "Sn": "6 Y at 3.35 Å and 6 Sn at 3.62 Å [anticuboctahedron]", "C": "6 Y (3 at 2.48 and 3 at 2.50 Å) [CY₆ octahedron, angles 87 to 94°]"}, "lowest_mixture_of_other_formulas": [{"formula": "Y4Sn2C", "space_group": "I4/mmm", "share_of_atoms": 0.438, "formation_energy_eV_per_atom": -0.835, "structure_is_from": "OQMD"}, {"formula": "Y4C7", "space_group": "P2_1/c", "share_of_atoms": 0.236, "formation_energy_eV_per_atom": -0.451, "structure_is_from": "the Materials Project"}, {"formula": "Y3InC", "space_group": "Pm-3m", "share_of_atoms": 0.185, "formation_energy_eV_per_atom": -0.691, "structure_is_from": "the Materials Project"}, {"formula": "Y3In5", "space_group": "Pnma", "share_of_atoms": 0.141, "formation_energy_eV_per_atom": -0.621, "structure_is_from": "the Materials Project"}], "energy_above_that_mixture_meV_per_atom": 86}, "structure": {"cell": {"a": 3.624, "c": 16.004}, "sites": [["Y", "2g", 0, 0, 0.3363], ["Y", "2h", "1/3", "2/3", 0.1679], ["In", "1a", 0, 0, 0], ["Sn", "1d", "1/3", "2/3", 0.5], ["C", "2i", "2/3", "1/3", 0.2536]], "relaxed_in": "r²SCAN", "before_relaxation": {"source": "a calculated one from the Open Quantum Materials Database", "space_group": "P-6m2", "cell": {"a": 3.62, "c": 16.098}, "sites": [["Y", "2g", 0, 0, 0.3364], ["Y", "2h", "1/3", "2/3", 0.1686], ["In", "1a", 0, 0, 0], ["Sn", "1d", "1/3", "2/3", 0.5], ["C", "2i", "2/3", "1/3", 0.2533]]}}, "notes_on_the_results": {"notes": ["Through its 3 C, each Y shares edges with 3 Y, and corners with 9 Y (Y–C–Y 93 to 179°). That count leaves out In and Sn.", "The formation energy is relative to hcp Y (ferromagnetic in r²SCAN, unlike the real metal; the moments lower that metal by about 40 meV per Y atom), tetragonal In, grey Sn and graphite.", "No lower state came from starting with parallel spins."]}, "run_times": {"relaxation_and_ground_state": ["The learned potential PET-MAD, first guess at the structure, which DFT may not use (8 atoms): 9 s on 4 vCPUs (Intel Xeon).", "r²SCAN single point, 5 runs (8 atoms): from 10 s (588 k-points) to 28 s (300 k-points, spin-polarised, light settings) on 4 vCPUs, summing to 1.7 min.", "r²SCAN relaxation (8 atoms, 363 k-points, 5 steps): 13 s on 4 vCPUs (AMD EPYC).", "r²SCAN single point with band energies (8 atoms, 363 k-points, bands at 111 k-points): 16 s on 4 vCPUs (AMD EPYC).", "r²SCAN single point with density of states (8 atoms, 128 k-points, 1,024-point k-mesh for the density of states): 30 s on 4 vCPUs (Intel Xeon).", "r²SCAN+SOC single point with density of states (8 atoms, 128 k-points, 1,024-point k-mesh for the density of states): 13 s on 16 vCPUs (AMD EPYC).", "Together these used 15 vCPU-minutes."]}}